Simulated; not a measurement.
{"material": "amorphous SiO₂/largely crystalline HfO₂ with an oxide layer of 50% Sr and 50% Zr, at 10.9×10¹⁴ cations/cm²", "family": "thinner and thicker dipole layers between amorphous silica and largely crystalline hafnia", "design": {"dopant": "Zr", "codopant": "Sr", "share": 50, "cations": 12}, "added_cations_1e14_per_cm2": {"Sr": 5.44, "Zr": 5.44}, "method": "Learned potentials made this structure. NEP89 quenched the two films, and PET-MAD relaxed them, and then, with every mass set to 25 u, melted the middle of the stack at 5000 K, held it at 3200 K for 4.5 ps, cooled it to 1400 K in 9 ps and then to 100 K, and relaxed it. r²SCAN at 500 eV (PAW, Γ point, dipole correction) then relaxed it for up to 12 steps, towards 0.12 eV/Å. Atoms tagged 0 stayed where the potentials put them, and those tagged 2 moved as one body. The undoped stacks' and crystalline oxides' values were calculated beforehand in the DFT code, with the same PAW files. A threshold shift is the vacuum step of a blank, which is the same stack with a layer of HfO₂, less this stack's. The blank's layer has as many cations as this one. What HSE06 adds to the blank is taken from a blank with eight. No cell was tested for whether bonds still join the silica to the hafnia.", "check_against_measurements": "At this dose the method failed its check. With La, Al and Y, mean shifts from the blank were 0.37 V off, where predicting no shift gives 0.29, though the three came out in the measured order. From the stack with no layer, which wasn't the check's zero, they were 0.20 V off. The measured values were interpolated or scaled from other doses, and the other elements and quantities are unchecked at this one. Measured with Sr alone, in other stacks: the most negative of five caps of unknown dose (Kirsch et al., Applied Physics Letters, 2008), whose shifts were 0.25 to 0.6 V in size (Sivasubramani et al., VLSI Symposium 2007). No measured shift was compared for Zr.", "limits": "There is no silicon channel, gate metal or fixed charge, and the layer was put at the interface by hand. The potentials have no explicit long-range electrostatics. PET-MAD's energies favour large dipoles more than r²SCAN's do, so it probably exaggerates differences between layers. The slab's free faces can set its gap. The melt's height is fixed by an assumed volume for each oxide, which the added thickness mostly repeats.", "note": "This is one small glass. Its step scatters from glass to glass by 0.6 to 1.2 V, depending on the layer, so only the mean of many is a prediction. A state's shares are as the DFT code divides it among the atoms, and another division would give other shares.", "zero_of_the_shifts": "The blank only adds HfO₂ to HfO₂, which should shift nothing, yet its vacuum step lies 0.41 ± 0.05 V from that of the stack with no layer, for an unknown cause. So the zero of these shifts is unsure by about that much, and those from the blank were mostly more negative than the measured ones.", "threshold_shift_of_all_cells_V": {"mean": -0.906, "standard_error": 0.074, "cells": 127, "mean_from_the_stack_with_no_layer": -0.501}, "r2SCAN": {"vacuum_step_hafnia_less_silica_eV": -1.144, "slab_gap_eV": 3.863, "highest_filled_state_shares": {"Si": 0.0, "O": 0.95, "Hf": 0.02, "Zr": 0.02, "Sr": 0.0}, "lowest_empty_state_shares": {"Si": 0.02, "O": 0.31, "Hf": 0.0, "Zr": 0.66, "Sr": 0.01}, "threshold_shift_V": -0.786, "largest_force_left_eV_per_angstrom": 0.287, "dopants": {"Sr": {"effective_coordination_number": 5.42, "oxygen_bond_angstrom": 2.547, "share_of_its_oxygens_on_Si": 0.52, "share_of_its_oxygens_on_Hf": 0.52}, "Zr": {"effective_coordination_number": 4.86, "oxygen_bond_angstrom": 2.062, "share_of_its_oxygens_on_Si": 0.4, "share_of_its_oxygens_on_Hf": 0.44}}, "Si_O_Si_bridges": 39, "oxygens_on_one_Si": 18, "O_O_bonds": 0}, "structure_from_the_learned_potentials": {"cell_angstrom": [10.5, 10.5, 31.0], "elements": "Si Si O O Si O O Si O Si Si Si O O O O Si Si O O O O Si O O O O O Si O Si O O O O O Si O Si O Si O O O O O O O O O Si O Si Si Si Si O Si O O O O O Si Si O O O O O O Si O Hf O Hf O O O O O O O O O Hf O Hf Hf O O O O O O Hf Hf O Hf Hf O O O O O O Hf Hf O Hf Hf Hf O O Hf O Hf O O Hf O Hf O O Hf Hf O Hf O O O O O O Hf O O O O Hf O Hf O O O O O Zr O O O O Sr Zr O Sr O Zr Sr O O O Sr O O O Sr O Zr Zr Sr O Zr O", "tags": "011000010001101000101101010110100101011010111000000101110001111011010101222121111121211212211212111121122221112122212222222212112221112211221111111111111111111111111111111111", "positions_angstrom": [[4.136, 7.156, 6.6], [6.437, 10.352, 13.246], [7.761, 2.852, 11.399], [8.192, 3.64, 8.918], [0.783, 10.255, 6.252], [3.46, 0.611, 9.284], [5.888, 6.121, 8.818], [3.538, 0.177, 13.53], [10.328, 5.417, 8.196], [1.398, 2.364, 6.745], [1.23, 7.497, 6.171], [1.982, 9.747, 18.268], [6.171, 0.982, 12.096], [1.045, 3.868, 6.321], [2.716, 2.733, 10.398], [9.166, 0.664, 9.117], [3.33, 0.616, 7.676], [4.938, 7.411, 9.215], [2.311, 9.889, 14.207], [4.761, 0.127, 7.137], [9.215, 5.164, 13.959], [7.379, 8.715, 18.081], [5.347, 4.935, 7.796], [3.025, 0.616, 12.017], [4.253, 4.158, 8.705], [2.407, 2.9, 16.461], [7.31, 9.97, 7.353], [1.188, 6.644, 10.313], [0.845, 7.371, 11.729], [4.71, 5.647, 6.48], [8.763, 3.601, 10.418], [0.608, 2.029, 8.126], [0.932, 1.259, 5.616], [1.084, 0.668, 10.35], [3.703, 7.352, 8.158], [3.347, 4.992, 11.24], [5.804, 9.42, 7.421], [5.243, 3.173, 10.98], [8.798, 5.889, 12.523], [8.168, 1.87, 6.971], [10.499, 1.492, 9.506], [9.794, 10.191, 6.848], [7.176, 0.494, 14.53], [6.294, 3.284, 13.529], [1.916, 6.638, 12.765], [0.265, 6.257, 5.727], [1.03, 7.616, 7.8], [5.348, 8.243, 6.353], [2.071, 10.156, 7.27], [5.714, 8.797, 8.925], [7.937, 3.423, 7.344], [10.15, 2.765, 10.424], [8.584, 0.428, 7.595], [2.63, 1.13, 10.548], [3.937, 3.803, 10.289], [2.516, 5.132, 12.628], [6.418, 3.913, 7.168], [10.377, 4.962, 6.634], [2.784, 7.264, 5.743], [4.829, 7.452, 10.794], [0.958, 8.95, 11.875], [9.851, 7.098, 12.338], [7.316, 6.298, 12.291], [0.256, 6.779, 8.965], [6.302, 2.619, 12.106], [7.211, 9.026, 12.842], [2.973, 2.084, 7.047], [9.443, 7.534, 9.429], [0.846, 8.879, 5.4], [9.309, 4.794, 11.393], [8.918, 4.305, 6.39], [9.127, 4.725, 15.575], [3.552, 0.279, 25.536], [10.172, 7.277, 24.072], [6.038, 2.028, 23.772], [9.187, 5.583, 21.135], [6.035, 5.527, 23.779], [4.992, 7.281, 21.956], [5.109, 0.654, 17.2], [2.177, 3.57, 21.446], [4.352, 2.264, 19.655], [9.116, 5.882, 19.008], [0.786, 9.025, 23.78], [4.979, 3.765, 21.966], [0.784, 5.528, 23.785], [7.566, 6.648, 17.696], [2.309, 7.663, 21.732], [2.259, 2.028, 25.164], [3.85, 2.026, 17.79], [8.8, 3.776, 25.54], [8.761, 2.033, 23.576], [4.885, 8.789, 19.462], [8.825, 7.518, 16.304], [3.514, 2.034, 23.58], [7.56, 10.216, 20.478], [10.171, 3.777, 24.069], [3.607, 2.091, 21.449], [2.344, 5.932, 17.853], [0.514, 2.354, 20.681], [5.918, 5.545, 21.108], [6.036, 9.026, 23.777], [3.024, 8.958, 17.288], [9.6, 1.368, 19.561], [3.512, 9.025, 23.583], [3.55, 3.777, 25.538], [8.758, 5.526, 23.584], [2.258, 5.526, 25.169], [0.819, 9.059, 21.334], [7.57, 6.98, 21.287], [8.338, 8.786, 21.566], [2.257, 9.026, 25.167], [8.833, 10.133, 18.828], [8.8, 0.28, 25.53], [8.799, 7.277, 25.542], [7.506, 9.026, 25.165], [9.758, 8.778, 20.044], [10.174, 0.278, 24.063], [6.359, 3.776, 25.59], [3.509, 5.526, 23.582], [7.508, 2.028, 25.16], [3.549, 7.276, 25.537], [4.924, 0.278, 24.066], [6.361, 0.279, 25.59], [1.109, 3.776, 25.596], [2.481, 5.596, 21.552], [7.506, 5.526, 25.167], [5.418, 6.896, 17.162], [0.599, 5.219, 18.434], [1.111, 0.278, 25.59], [1.109, 7.279, 25.6], [6.358, 7.278, 25.592], [2.242, 0.844, 18.198], [4.64, 0.241, 21.888], [10.031, 10.479, 22.01], [4.921, 3.777, 24.065], [8.76, 9.023, 23.582], [0.772, 3.346, 18.916], [0.783, 5.687, 20.447], [0.786, 2.029, 23.777], [4.921, 7.275, 24.066], [1.896, 0.973, 21.202], [4.021, 8.881, 21.163], [10.055, 7.437, 22.02], [9.982, 3.685, 21.831], [4.792, 3.788, 17.266], [7.569, 4.405, 21.146], [9.25, 3.097, 15.232], [5.152, 9.072, 17.441], [9.958, 9.46, 14.664], [8.542, 0.395, 16.975], [0.965, 1.833, 14.256], [9.642, 1.17, 12.606], [6.646, 2.527, 15.716], [2.638, 3.05, 14.574], [3.898, 5.563, 20.205], [7.666, 8.274, 10.626], [2.194, 9.24, 19.826], [0.484, 10.308, 13.278], [0.838, 7.851, 15.929], [1.355, 3.981, 12.93], [6.148, 8.828, 15.703], [3.467, 4.85, 13.916], [0.228, 1.731, 16.951], [7.754, 4.994, 16.372], [10.444, 5.16, 16.43], [6.25, 5.659, 19.153], [7.464, 2.052, 21.443], [0.425, 9.572, 17.782], [10.026, 2.91, 13.266], [4.372, 5.523, 18.129], [5.32, 7.23, 13.118], [4.863, 9.773, 13.476], [8.047, 9.378, 15.71], [3.907, 1.579, 14.279]]}, "structure_after_r2SCAN": {"cell_angstrom": [10.5, 10.5, 31.0], "elements": "Si Si O O Si O O Si O Si Si Si O O O O Si Si O O O O Si O O O O O Si O Si O O O O O Si O Si O Si O O O O O O O O O Si O Si Si Si Si O Si O O O O O Si Si O O O O O O Si O Hf O Hf O O O O O O O O O Hf O Hf Hf O O O O O O Hf Hf O Hf Hf O O O O O O Hf Hf O Hf Hf Hf O O Hf O Hf O O Hf O Hf O O Hf Hf O Hf O O O O O O Hf O O O O Hf O Hf O O O O O Zr O O O O Sr Zr O Sr O Zr Sr O O O Sr O O O Sr O Zr Zr Sr O Zr O", "tags": "011000010001101000101101010110100101011010111000000101110001111011010101222121111121211212211212111121122221112122212222222212112221112211221111111111111111111111111111111111", "positions_angstrom": [[4.136, 7.156, 6.6], [6.515, 10.31, 12.954], [7.872, 3.017, 11.539], [8.192, 3.64, 8.918], [0.783, 10.255, 6.252], [3.46, 0.611, 9.284], [5.888, 6.121, 8.818], [3.608, 0.015, 13.443], [10.328, 5.417, 8.196], [1.398, 2.364, 6.745], [1.23, 7.497, 6.171], [1.939, 9.154, 17.753], [6.422, 0.89, 11.739], [1.045, 3.868, 6.321], [2.76, 2.761, 10.38], [9.166, 0.664, 9.117], [3.33, 0.616, 7.676], [4.938, 7.411, 9.215], [2.428, 9.577, 13.951], [4.761, 0.127, 7.137], [9.246, 4.746, 13.559], [7.222, 8.09, 17.776], [5.347, 4.935, 7.796], [3.089, 0.71, 12.018], [4.253, 4.158, 8.705], [2.118, 2.597, 16.24], [7.31, 9.97, 7.353], [1.213, 6.434, 10.254], [0.942, 7.214, 11.647], [4.71, 5.647, 6.48], [8.766, 3.688, 10.384], [0.608, 2.029, 8.126], [0.932, 1.259, 5.616], [1.099, 0.727, 10.383], [3.703, 7.352, 8.158], [3.564, 4.915, 11.332], [5.804, 9.42, 7.421], [5.393, 3.077, 10.742], [8.852, 5.834, 12.38], [8.168, 1.87, 6.971], [10.489, 1.507, 9.516], [9.794, 10.191, 6.848], [7.135, 0.39, 14.293], [5.957, 3.015, 13.369], [2.007, 6.53, 12.722], [0.265, 6.257, 5.727], [1.03, 7.616, 7.8], [5.348, 8.243, 6.353], [2.071, 10.156, 7.27], [5.714, 8.797, 8.925], [7.937, 3.423, 7.344], [10.135, 2.789, 10.469], [8.584, 0.428, 7.595], [2.662, 1.166, 10.544], [4.026, 3.771, 10.27], [2.591, 5.012, 12.634], [6.418, 3.913, 7.168], [10.377, 4.962, 6.634], [2.784, 7.264, 5.743], [4.863, 7.43, 10.79], [1.121, 8.785, 11.577], [10.011, 6.968, 12.425], [7.375, 6.324, 12.372], [0.256, 6.779, 8.965], [6.341, 2.521, 11.944], [7.411, 8.986, 12.758], [2.973, 2.084, 7.047], [9.525, 7.614, 9.483], [0.846, 8.879, 5.4], [9.217, 5.085, 10.972], [8.918, 4.305, 6.39], [9.118, 4.328, 15.166], [3.438, -0.427, 24.983], [10.058, 6.57, 23.52], [5.924, 1.321, 23.22], [9.086, 4.906, 20.58], [5.922, 4.82, 23.227], [4.858, 6.554, 21.417], [5.1, 0.098, 16.903], [2.076, 2.905, 20.92], [4.226, 1.695, 19.109], [9.056, 5.29, 18.488], [0.673, 8.319, 23.227], [4.882, 3.079, 21.418], [0.671, 4.821, 23.233], [7.469, 6.159, 17.227], [2.209, 6.971, 21.172], [2.145, 1.322, 24.612], [3.751, 1.462, 17.269], [8.687, 3.07, 24.988], [8.648, 1.326, 23.024], [4.76, 8.011, 18.948], [8.684, 7.161, 15.78], [3.4, 1.328, 23.028], [7.489, 9.571, 19.994], [10.058, 3.071, 23.517], [3.486, 1.404, 20.9], [2.252, 5.462, 17.384], [0.396, 1.728, 20.143], [5.823, 4.864, 20.519], [5.923, 8.32, 23.224], [3.001, 8.393, 16.783], [9.487, 0.709, 19.056], [3.399, 8.319, 23.031], [3.436, 3.07, 24.986], [8.645, 4.82, 23.031], [2.144, 4.819, 24.616], [0.717, 8.35, 20.773], [7.456, 6.283, 20.757], [8.241, 8.097, 21.016], [2.144, 8.319, 24.615], [8.769, 9.47, 18.302], [8.687, -0.427, 24.978], [8.685, 6.57, 24.99], [7.393, 8.319, 24.612], [9.663, 8.067, 19.49], [10.061, -0.429, 23.511], [6.246, 3.069, 25.037], [3.396, 4.82, 23.03], [7.395, 1.322, 24.608], [3.435, 6.57, 24.985], [4.811, -0.429, 23.513], [6.248, -0.428, 25.038], [0.996, 3.069, 25.044], [2.432, 4.91, 21.011], [7.393, 4.819, 24.615], [5.396, 6.374, 16.566], [0.542, 4.643, 17.948], [0.998, -0.428, 25.038], [0.995, 6.573, 25.047], [6.245, 6.571, 25.04], [2.17, 0.259, 17.639], [4.522, -0.443, 21.326], [9.936, 9.744, 21.465], [4.807, 3.07, 23.512], [8.647, 8.317, 23.029], [0.554, 2.752, 18.416], [0.707, 5.033, 19.949], [0.673, 1.322, 23.224], [4.808, 6.568, 23.514], [1.78, 0.343, 20.613], [3.906, 8.182, 20.632], [9.942, 6.742, 21.472], [9.86, 3.023, 21.306], [4.583, 3.288, 16.666], [7.467, 3.722, 20.483], [9.283, 2.707, 14.882], [5.151, 8.55, 16.997], [10.09, 9.225, 14.331], [8.469, -0.243, 16.494], [1.097, 1.56, 13.899], [9.656, 0.878, 12.358], [6.607, 2.277, 15.522], [2.706, 2.862, 14.475], [3.816, 4.871, 19.625], [7.599, 8.118, 10.554], [2.129, 8.625, 19.306], [0.626, 10.107, 12.99], [0.776, 7.313, 15.431], [1.456, 3.836, 12.795], [6.113, 8.419, 15.206], [3.437, 4.77, 13.994], [0.117, 1.081, 16.461], [7.714, 4.554, 15.891], [10.411, 4.867, 15.96], [6.149, 5.08, 18.562], [7.345, 1.379, 20.886], [0.375, 8.976, 17.306], [10.131, 2.608, 12.971], [4.258, 5.057, 17.551], [5.257, 7.067, 13.179], [4.962, 9.729, 13.088], [8.04, 8.968, 14.986], [3.903, 1.25, 14.469]]}, "run_times": ["melt and quench of 2 cells with the learned potential PET-MAD, 64 runs (174 atoms): 2,868 to 5,263 s each on 4 vCPUs (AMD EPYC, Intel Xeon).", "r²SCAN relaxation, 127 runs (174 atoms): 126 to 1,047 s each on 16 vCPUs (AMD EPYC, Intel Xeon).", "HSE06 single point, 4 runs (174 atoms): 421 to 773 s each on 16 vCPUs (AMD EPYC)."]}